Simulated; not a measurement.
{"formula": "Nb6FeIn", "space_group": "Pm-3", "property": "orbital make-up of the electronic states", "method": {"name": "r²SCAN, with Löwdin's projections of the states", "program": "our DFT code", "known_error": "In our tests on 61 crystals, our DFT code and VASP agreed within 0.05 eV on a centre and 1 point on a share nine times in ten, but another choice of orbitals often changes a share by 10 to 60% of itself, and typically moves a centre by 0.1 eV, or by 0.3 for an early metal's d and 0.7 for a metal's p."}, "notes": ["Our DFT code projects the states on free atoms' orbitals, made orthogonal by Löwdin's method, and our own script averages over energy, so counts and shares are approximate.", "A shell's centre is the mean energy of the middle 80% of its filled states, over all its element's atoms, and its marks are the means around their 10% and 90% points. Its count includes its share of the bonds, so a formally empty shell has one too.", "Energies are from the Fermi level, and states are counted down to −12 eV, or −17 for Nb 4d, In 5s and In 5p. A shell may have gaps between its marks, so its centre is a mean and needn't be a level. Weight in a distant band can pull a mark far out, and the centre too.", "Densities of states are of both spins, and are converged to about 5%, except beside narrow peaks and in dips. Those at the Fermi level are averaged over about 0.1 eV, so beside a steep edge they take in its tail.", "The rest of the states lies in shells that aren't named, such as most elements' outer s, or in no orbital, as between the atoms. Most metals' empty p shells aren't projected on, so their neighbours' counts and shares take in part of that weight.", "These states are calculated without spin–orbit coupling, which would split In 5p.", "The remaining notes are on the crystal's structure and ground state.", "r²SCAN puts the magnetic metals Cr, Fe and Co too low in energy beside many of their compounds, so one that has been made can seem unstable, most of all where that element is among its competing phases.", "r²SCAN can give a metal moments that are too large, or that the real one lacks, and can choose the wrong order."], "values": {"filled_shells": {"Nb 4d": {"electrons_per_atom": 4.3, "centre_eV": -1.94, "lower_mark_eV": -3.9, "upper_mark_eV": -0.5}, "Fe 3d": {"electrons_per_atom": 6.6, "centre_eV": -2.64, "lower_mark_eV": -3.8, "upper_mark_eV": -0.7}, "In 5s": {"electrons_per_atom": 1.0, "centre_eV": -6.76, "lower_mark_eV": -7.5, "upper_mark_eV": -3.4}, "In 5p": {"electrons_per_atom": 2.3, "centre_eV": -2.76, "lower_mark_eV": -4.5, "upper_mark_eV": -0.9}}, "states_at_the_fermi_level_per_eV_per_atom": 0.86, "mean_states_per_eV_per_atom_in_ranges_from_the_fermi_level": {"−1.5 to 0 eV": 1.09, "−0.3 to 0 eV": 0.75, "0 to 0.3 eV": 1.17, "0 to 1.5 eV": 0.81}, "shares_at_the_fermi_level_percent": {"Nb 4d": 82, "Fe 3d": 6, "In 5p": 3, "the rest": 9}, "states_at_the_fermi_level_per_eV_per_atom_of_its_element": {"Nb 4d": 0.94, "Fe 3d": 0.41, "In 5s": 0.026, "In 5p": 0.19}}, "structure": {"cell": {"a": 5.209}, "sites": [["Nb", "6f", 0.2392, 0, 0.5], ["Fe", "1a", 0, 0, 0], ["In", "1b", 0.5, 0.5, 0.5]], "relaxed_in": "r²SCAN", "starting_structure": "a calculated one from the Alexandria database"}, "ground_state": {"method": "r²SCAN", "program": "our DFT code", "energy_above_hull_meV_per_atom": 46, "magnetic_order": "antiferromagnetic"}, "notes_on_the_results": {"notes": ["Within 1.5 eV of the Fermi level the density of states, per eV and atom and averaged over about 0.1 eV, is highest (1.38) at −1.15 eV. Within 1.5 eV of the Fermi level it is lowest (0.50) at +1.00 eV."]}, "run_times": {"this_property": ["Our DFT code, r²SCAN single point with density of states (16 atoms, 6×6×6 k-mesh, 11×11×11 k-mesh for the density of states, spin-polarised): 28 s on 16 vCPUs (AMD EPYC)."]}}